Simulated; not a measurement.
{"formula": "Y3CuGeSe7", "space_group": "P6_3", "property": "dielectric response", "method": {"name": "r²SCAN perturbation theory, at 0 K", "program": "dft", "known_error": "In our tests against measurements, in r²SCAN, electronic permittivities over 5, in transition metals' compounds, were typically 16% too high (12 crystals), and static ones under 20 in those compounds were 13% off (10, mostly measured at room temperature)."}, "notes": ["In our tests on crystals that have gaps under 1.5 eV and no Pb or Bi, the electronic permittivity was up to 40% off.", "Our six compounds of Cu had electronic permittivities 15 to 38% too high.", "The indices and the reflectance, at normal incidence, hold well below the gap and above the vibrations, and the polarisability is by Clausius and Mossotti's relation. A single permittivity is a mean over directions, and the single index and the reflectance follow from the mean electronic permittivity. The principal indices are listed lowest first, and the birefringence is their spread.", "Tensors have x along a and y in the plane of a and b, and a Born tensor is that of the atom at its site's listed position, with a row for each direction of the field. An element's sites are numbered in the structure's order.", "The listed frequencies are harmonic, at Γ and transverse, with each degenerate set given once. Stability away from Γ wasn't calculated.", "The static permittivity is for a cell that keeps its shape, so it leaves out any part from a piezoelectric strain.", "The remaining notes are on the crystal's structure and ground state.", "r²SCAN puts Cu's and Ag's filled d levels too high, so such a compound's gap is typically 0.6 to 1.1 eV too narrow, and can close."], "caution": "Some of these results are doubtful; see the notes after them.", "structure": {"cell": {"a": 10.267, "c": 6.18}, "sites": [["Y", "6c", 0.1406, 0.3573, 0], ["Cu", "2a", 0, 0, 0.4282], ["Ge", "2b", "1/3", "2/3", 0.5832], ["Se", "2b", "1/3", "2/3", 0.2038], ["Se", "6c", 0.0938, 0.5724, 0.7456], ["Se", "6c", 0.1064, 0.2615, 0.4491]], "relaxed_in": "r²SCAN", "starting_structure": "a calculated one from the Materials Project"}, "values": {"static_permittivity": 16.5, "electronic_permittivity": 8.39, "ionic_permittivity": 8.07, "refractive_index": 2.9, "principal_refractive_indices": [2.877, 2.906, 2.906], "birefringence": 0.028, "reflectance_below_the_gap": 0.237, "electronic_polarisability_Å3_per_formula_unit": 47.9, "static_permittivity_tensor": [[16.2, 0, 0], [0, 16.2, 0], [0, 0, 16.9]], "electronic_permittivity_tensor": [[8.44, 0, 0], [0, 8.44, 0], [0, 0, 8.28]], "born_charges_e": [{"site": "Y", "mean": 4.05, "tensor": [[3.46, -0.14, -0.32], [-0.01, 4.91, -0.49], [-0.18, 0.14, 3.77]]}, {"site": "Cu", "mean": 0.3, "tensor": [[0.33, -0.04, 0], [0.04, 0.33, 0], [0, 0, 0.22]]}, {"site": "Ge", "mean": 2.68, "tensor": [[2.49, 0.18, 0], [-0.18, 2.49, 0], [0, 0, 3.07]]}, {"site": "Se1", "mean": -2.06, "tensor": [[-1.96, -0.08, 0], [0.08, -1.96, 0], [0, 0, -2.26]]}, {"site": "Se2", "mean": -2.04, "tensor": [[-2.3, 0.13, -0.26], [0.2, -2.07, 0.06], [-0.42, 0.03, -1.74]]}, {"site": "Se3", "mean": -2.32, "tensor": [[-2.94, -0.06, -0.1], [-0.21, -1.64, 0.26], [-0.04, 0.21, -2.37]]}], "infrared_active_frequencies_cm-1": [43, 67, 77, 85, 96, 100, 107, 128, 132, 137, 138, 149, 155, 167, 172, 181, 183, 199, 208, 240, 272, 295], "permittivity_that_each_adds": [0.11, 0.36, 0.11, 0.02, 0.94, 0.0, 0.34, 0.1, 0.9, 0.06, 0.96, 0.1, 0.18, 0.07, 2.78, 0.03, 0.51, 0.14, 0.01, 0.02, 0.21, 0.11], "other_optical_frequencies_cm-1": [59, 67, 80, 80, 84, 91, 97, 103, 122, 130, 135, 137, 137, 152, 157, 166, 170, 180, 185, 190, 211, 239, 281, 298], "highest_polar_longitudinal_frequency_cm-1": 303}, "ground_state": {"method": "r²SCAN", "program": "dft", "energy_above_hull_meV_per_atom": 9, "magnetic_order": "none"}, "notes_on_the_results": {"notes": ["The k-mesh may be coarse for the vibrations. It wasn't refined further, since a small error in their forces would change the static permittivity by under 4%.", "The least direct gap is only 1.48 eV in r²SCAN, whose gaps are usually too narrow, so the electronic permittivity and the figures that grow with it may be too large. In our tests r²SCAN's ε∞ was 7% above measurement in GaAs, but 29% in Cu₂O, whose band edge has d states.", "Of the 8.07 that the ions add to the mean permittivity, 2.78 comes from the vibration at 172 cm⁻¹ (kinetic energy 51% Se and 46% Y), 0.96 from that at 138 cm⁻¹ (69% Se and 28% Y) and 0.94 from that at 96 cm⁻¹ (53% Se, 27% Y and 12% Cu). The lowest vibration that adds 0.1 or more is at 43 cm⁻¹ (52% Y and 45% Se), and adds 0.11. The polar vibrations' mean frequency, weighted by what each adds and taken over inverse squares, is 123 cm⁻¹.", "The lowest optical vibration's kinetic energy is 52% Y and 45% Se, and the highest one's 61% Ge and 38% Se."]}, "run_times": {"this_property": ["r²SCAN DFPT Γ-point phonons, permittivity and Born charges with their ground state (24 atoms, 45 k-points, further k-points of its own for the field's response): 3.3 min on 16 vCPUs (AMD EPYC)."]}}